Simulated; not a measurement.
{"formula": "Rb2AcSbTe4", "space_group": "P2/m", "property": "relaxed structure and formation energy", "method": {"name": "r²SCAN+rVV10", "program": "dft", "known_error": "On compounds with a large volume per atom in our tests, it missed measured formation enthalpies by 0.06 eV per atom and volumes by 1.7% on average."}, "notes": ["A learned potential took the relaxation's first steps, and DFT finished it. No distortion of lower symmetry was looked for, except any that an order of spins or orbitals brings, so the crystal may be unstable against one.", "The values with spin–orbit coupling rest on a further run, with no atom moved. All the others leave it out.", "The hull is built from a list of measured and predicted phases of these elements, in the same method. Most of those were relaxed by a learned potential and then loosely by DFT, which in a few left the potential's cell as it was.", "A label such as Rb1 counts that element's sites, in the structure's order.", "The formation energy is relative to bcc Rb, fcc Ac, rhombohedral Sb and trigonal Te.", "Our list of phases has no other structure of this formula, so none was compared.", "Actinium has no stable isotope, so this crystal is radioactive.", "The gap in r²SCAN+rVV10 is typically 20 to 30% too narrow, by our tests.", "With spin–orbit coupling a gap in r²SCAN+rVV10 is usually too narrow, so it needn't be nearer the real one than the gap without."], "structure": {"cell": {"a": 8.13, "b": 4.673, "c": 8.874, "beta": 107.66}, "sites": [["Rb", "1a", 0, 0, 0], ["Rb", "1e", 0.5, 0.5, 0], ["Ac", "1f", 0, 0.5, 0.5], ["Sb", "1g", 0.5, 0, 0.5], ["Te", "2m", 0.2547, 0, 0.7124], ["Te", "2n", 0.2819, 0.5, 0.2967]], "relaxed_in": "r²SCAN+rVV10", "before_relaxation": {"source": "a calculated one from the Alexandria database", "space_group": "P2/m", "cell": {"a": 8.207, "b": 4.728, "c": 9, "beta": 107.64}, "sites": [["Rb", "1a", 0, 0, 0], ["Rb", "1e", 0.5, 0.5, 0], ["Ac", "1f", 0, 0.5, 0.5], ["Sb", "1g", 0.5, 0, 0.5], ["Te", "2m", 0.2527, 0, 0.7086], ["Te", "2n", 0.2828, 0.5, 0.3005]]}}, "values": {"formation_energy_eV_per_atom": -1.156, "energy_above_hull_meV_per_atom": 29, "cohesive_energy_eV_per_atom": 3.44, "band_gap_eV": 1.43, "gap_is_direct": false, "least_direct_gap_eV": 1.6, "density_g_per_cm3": 5.33, "volume_Å3_per_atom": 40.15, "magnetic_order": "none", "formation_energy_with_spin_orbit_eV_per_atom": -1.148, "band_gap_with_spin_orbit_eV": 1.21, "least_direct_gap_with_spin_orbit_eV": 1.38, "dimensions_of_bonding": 3, "is_polar": false, "nearest_neighbours_Å": {"Sb–Te": 3.13, "Ac–Te": 3.31, "Rb–Te": 3.59}, "neighbours": {"Rb1": "6 Te at 3.74 Å [RbTe₆ octahedron, angles 77 to 103°]", "Rb2": "6 Te at 3.59 Å [RbTe₆ octahedron, angles 77 to 103°]", "Ac": "6 Te (4 at 3.31 and 2 at 3.32 Å) [AcTe₆ octahedron, angles 84 to 96°]", "Sb": "6 Te (2 at 3.13 and 4 at 3.15 Å) [SbTe₆ octahedron, angles 84 to 96°]", "Te1": "1 Sb at 3.13 Å, 2 Ac at 3.31 Å and 3 Rb (2 at 3.59 and 1 at 3.74 Å)", "Te2": "2 Sb at 3.15 Å, 1 Ac at 3.32 Å and 3 Rb (1 at 3.59 and 2 at 3.74 Å)"}, "lowest_mixture_of_other_formulas": [{"formula": "RbAcTe2", "space_group": "R-3m", "share_of_atoms": 0.5, "formation_energy_eV_per_atom": -1.763, "structure_is_by_analogy": true}, {"formula": "RbSbTe2", "space_group": "R-3m", "share_of_atoms": 0.5, "formation_energy_eV_per_atom": -0.606, "structure_is_by_analogy": true}], "energy_above_that_mixture_meV_per_atom": 29}, "notes_on_the_results": {"notes": ["Through its 6 Te, Ac shares edges with 2 Ac and 4 Sb. Through its 6 Te, Sb shares edges with 4 Ac and 2 Sb. That count leaves out Rb.", "No moments survive from a start with parallel spins.", "The band gap is indirect, from the zone-boundary point k = (0, 0.5, 0) to the zone-boundary point k = (0.5, 0, 0). The least direct gap lies at the zone-boundary point k = (0.5, 0, 0). Here k is in the reciprocal axes of the conventional cell."]}, "run_times": {"relaxation_and_ground_state": ["The learned potential PET-MAD, first guess at the structure, which DFT may not use (8 atoms): 15 s on 4 vCPUs (AMD EPYC).", "r²SCAN+rVV10 single point, 2 runs (8 atoms): 34 s (24 k-points) and 99 s (32 k-points, spin-polarised) on 4 vCPUs (Intel Xeon).", "r²SCAN+rVV10 relaxation (8 atoms, 32 k-points, 9 steps): 4.9 min on 4 vCPUs (Intel Xeon).", "r²SCAN+rVV10 relaxation (8 atoms, 120 k-points, 4 steps): 24 s on 16 vCPUs (AMD EPYC).", "r²SCAN+rVV10 single point with band energies, 2 runs (8 atoms, 32 k-points): 21 s (bands at 90 k-points) and 21 s (bands at 61 k-points) on 16 vCPUs (Intel Xeon).", "r²SCAN+rVV10+SOC single point with band energies, 2 runs (8 atoms, 24 k-points): 54 s (bands at 13 k-points) and 8.4 min (with a search for the band edges over many further k-points) on 16 vCPUs (Intel Xeon).", "Together these used 3.3 vCPU-hours."]}}